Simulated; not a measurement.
{"formula": "AgGaAl5", "space_group": "P4/mmm", "property": "plasma frequency and Fermi velocity", "method": {"name": "r²SCAN", "program": "The DFT code and BoltzTraP2 26.3.1", "known_error": "In our tests on 28 metals, its plasma frequencies missed the measured ones by 13% in the median and were mostly too high, most of all in the magnets Fe and FeSn, at 1.7 and 2.6 times the measured."}, "notes": ["BoltzTraP2 interpolated the bands from 1014 irreducible k-points. The sums over the Fermi surface are at 300 K, without spin–orbit coupling. The plasma frequency is Drude's, unscreened. All electrons are taken to have one mean free path λ, which isn't calculated. Correlations that make electrons heavier are left out."], "values": {"plasma_frequency_eV": 9.01, "rms_fermi_velocity_1e5_m_per_s": 11.6, "resistivity_times_mean_free_path_1e-16_ohm_m2": 7.52, "lowest_plasma_frequency_eV": 7.7, "highest_plasma_frequency_eV": 9.6, "resistivity_times_mean_free_path_along_best_axis_1e-16_ohm_m2": 6.76, "resistivity_times_mean_free_path_along_worst_axis_1e-16_ohm_m2": 9.71}, "structure": {"cell": {"a": 3.951, "c": 7.846}, "sites": [["Ag", "1a", 0, 0, 0], ["Ga", "1b", 0, 0, 0.5], ["Al", "1d", 0.5, 0.5, 0.5], ["Al", "4i", 0, 0.5, 0.2336]], "relaxed_in": "r²SCAN", "starting_structure": "a calculated one from the Alexandria database"}, "ground_state": {"method": "r²SCAN", "program": "dft", "energy_above_hull_meV_per_atom": 108, "magnetic_order": "none"}, "notes_on_the_results": {"notes": ["The plasma frequency is 9.60 eV in the ab plane and 7.70 along c, with a root mean square of 9.01. On their own k-mesh, these sums have 0.40 states per eV and atom at the Fermi level.", "The resistivity times λ is 6.76 × 10⁻¹⁶ Ω m² in the ab plane and 9.71 along c, with a harmonic mean of 7.52."]}, "run_times": {"this_property": ["r²SCAN single point with band energies, 2 runs (7 atoms, 384 k-points): 8 s (bands at 72 k-points) and 10 s (bands at 168 k-points) on 4 vCPUs (Intel Xeon).", "r²SCAN single point with band energies, 5 runs (7 atoms, 384 k-points): from 4 s (bands at 320 k-points) to 10 s (bands at 1,014 k-points) on 16 vCPUs, summing to 34 s.", "BoltzTraP2, band interpolation and Boltzmann transport, 4 runs (7 atoms, 7 bands): from 14 s (72 irreducible k-points) to 21 s (1,014 irreducible k-points) on 4 vCPUs (AMD EPYC), summing to 67 s.", "Together these used 15 vCPU-minutes."]}}